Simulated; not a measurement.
{"formula": "Pr2Mo4O15", "space_group": "P-1", "property": "relaxed structure and formation energy", "method": {"name": "r²SCAN", "program": "our DFT code", "known_error": "On compounds of trivalent lanthanides with 4f in the core in our tests, it missed measured volumes by 1.5% and five formation enthalpies by 0.1 eV per atom on average. Its competing phases and elements may have used any of our builds. Put on one zero, their energies agreed within 0.13 meV per atom in nine of ten, but about one magnetic run in fifty ended in another state."}, "notes": ["A learned potential took the relaxation's first steps, and DFT finished it. No distortion of lower symmetry was looked for, except any that an order of spins or orbitals brings, so the crystal may be unstable against one.", "The hull is built from a list of measured and predicted phases of these elements, in the same method. Most of those were relaxed by a learned potential and then loosely by DFT, which in a few left the potential's cell as it was.", "A label such as Pr1 counts that element's sites, in the structure's order.", "The formation energy is relative to double hcp Pr, bcc Mo and O₂ molecules.", "Our list of phases has no other structure of this formula, so none was compared.", "Pr is calculated as trivalent, with its 4f electrons held in the core, so their moment and levels are left out. Its PAW file is pslibrary's, regenerated with an added f projector that was set by agreement with VASP.", "Holding 4f in the core leaves false steps in formation energy from one lanthanide to the next. In our tests against measurement, and relative to La₂O₃, the sesquioxides in plain r²SCAN are bound too weakly by 0.4 eV for each Pr, 0.25 for Nd and 0.1 for Sm, and too strongly by up to 0.1 for Tb to Er and 0.2 for Tm. Gd's and Lu's, with 4f in the valence, are 0.15 and 0.2 too weak on that scale. The steps are smaller in alloys. The energy above the hull mostly cancels these steps. A frozen 4f shell overstates the lanthanides' contraction. In our r²SCAN tests against measured cells, insulators' volumes were typically 2% too large with Pr or Nd and 1 to 2% too small with Dy to Tm, against 0.5% too large with Y, La or Lu. Pr's filled 4f level can really lie above the anions' bands, and narrow the gap greatly. Pr₂O₃'s measured optical gap is 3.9 eV (quoted by Boust et al., arXiv:2110.00400), while in our test HSE06 gave 5.3 with Pr's 4f shell frozen.", "The gap in r²SCAN is usually too narrow, unless a real 4f level lies inside it."], "structure": {"cell": {"a": 7.326, "b": 7.558, "c": 11.973, "alpha": 88.6, "beta": 82.35, "gamma": 85.54}, "sites": [["Pr", "2i", 0.1794, 0.0964, 0.2232], ["Pr", "2i", 0.2716, 0.6011, 0.7787], ["Mo", "2i", 0.0687, 0.7556, 0.4772], ["Mo", "2i", 0.218, 0.5803, 0.1268], ["Mo", "2i", 0.2704, 0.0832, 0.8726], ["Mo", "2i", 0.4092, 0.3302, 0.4644], ["O", "2i", 0.0679, 0.4101, 0.1811], ["O", "2i", 0.0885, 0.7446, 0.6227], ["O", "2i", 0.1299, 0.9544, 0.4077], ["O", "2i", 0.1477, 0.9153, 0.8157], ["O", "2i", 0.154, 0.7863, 0.191], ["O", "2i", 0.1696, 0.2767, 0.5438], ["O", "2i", 0.2018, 0.5762, 0.4142], ["O", "2i", 0.2007, 0.1062, 0.0173], ["O", "2i", 0.2099, 0.6102, 0.9823], ["O", "2i", 0.2362, 0.2912, 0.8063], ["O", "2i", 0.391, 0.2486, 0.3288], ["O", "2i", 0.4138, 0.5097, 0.5945], ["O", "2i", 0.4429, 0.5038, 0.1478], ["O", "2i", 0.4552, 0.8285, 0.4793], ["O", "2i", 0.4959, -0.0065, 0.1502]], "relaxed_in": "r²SCAN", "before_relaxation": {"source": "a calculated one from the Materials Project", "space_group": "P-1", "cell": {"a": 7.525, "b": 7.674, "c": 12.007, "alpha": 88.7, "beta": 83.9, "gamma": 84.43}, "sites": [["Pr", "2i", 0.1801, 0.0896, 0.2229], ["Pr", "2i", 0.2565, 0.5898, 0.7776], ["Mo", "2i", 0.0634, 0.7499, 0.4745], ["Mo", "2i", 0.2263, 0.5719, 0.1278], ["Mo", "2i", 0.2723, 0.075, 0.8709], ["Mo", "2i", 0.4041, 0.332, 0.4678], ["O", "2i", 0.0733, 0.4073, 0.1797], ["O", "2i", 0.0838, 0.7394, 0.6224], ["O", "2i", 0.1222, 0.9481, 0.405], ["O", "2i", 0.1466, 0.9084, 0.8151], ["O", "2i", 0.1626, 0.7833, 0.1867], ["O", "2i", 0.1677, 0.2871, 0.5528], ["O", "2i", 0.203, 0.572, 0.4128], ["O", "2i", 0.2077, 0.0995, 0.017], ["O", "2i", 0.223, 0.5965, 0.9805], ["O", "2i", 0.2346, 0.2852, 0.8047], ["O", "2i", 0.3672, 0.2347, 0.339], ["O", "2i", 0.4171, 0.5208, 0.5966], ["O", "2i", 0.4466, 0.4918, 0.1573], ["O", "2i", 0.4655, 0.8286, 0.4689], ["O", "2i", 0.4963, 0.0019, 0.1531]]}}, "values": {"formation_energy_eV_per_atom": -2.569, "energy_above_hull_meV_per_atom": 10, "band_gap_eV": 3.32, "gap_is_direct": false, "least_direct_gap_eV": 3.34, "density_g_per_cm3": 4.59, "volume_Å3_per_atom": 15.59, "magnetic_order_without_4f_moments": "none", "dimensions_of_bonding": 3, "is_polar": false, "nearest_neighbours_Å": {"Mo–O": 1.68, "Pr–O": 2.39}, "neighbours": {"Pr1": "8 O at 2.41 to 2.73 Å", "Pr2": "8 O (7 at 2.39 to 2.61 and 1 at 2.93 Å)", "Mo1, Mo2 and Mo3": "4 O at 1.73 to 1.83 Å [MoO₄ tetrahedron, angles 106 to 116°]", "Mo4": "6 O (5 at 1.68 to 2.10 and 1 at 2.42 Å) [MoO₆ octahedron, uneven bonds, angles 75 to 104°]", "O1, O2 and O4": "1 Mo at 1.77 to 1.81 Å and 2 Pr at 2.48 to 2.73 Å", "O3, O5, O8, O9, O10, O13 and O15": "1 Mo at 1.75 to 1.76 Å and 1 Pr at 2.39 to 2.45 Å", "O6": "2 Mo at 1.83 and 1.95 Å (143° apart)", "O7": "2 Mo at 1.73 and 2.42 Å (139° apart)", "O11": "1 Mo at 1.78 Å and 2 Pr at 2.49 and 2.93 Å", "O12": "2 Mo at 1.90 and 2.10 Å (105° apart) and 1 Pr at 2.40 Å", "O14": "1 Mo at 1.68 Å"}, "shortest_distances_of_other_pairs_Å": {"Mo–Mo": 3.17, "Pr–Mo": 3.54, "Pr–Pr": 3.87}, "lowest_mixture_of_other_formulas": [{"formula": "Pr2Mo3O12", "space_group": "C2/c", "share_of_atoms": 0.809, "formation_energy_eV_per_atom": -2.698, "structure_is_from": "the Materials Project"}, {"formula": "MoO3", "space_group": "P2_1/c", "share_of_atoms": 0.191, "formation_energy_eV_per_atom": -2.069, "structure_is_from": "the Materials Project"}], "energy_above_that_mixture_meV_per_atom": 10}, "notes_on_the_results": {"notes": ["Through its 8 O, Pr1 shares a face with 1 Pr, and corners with 1 Pr and 8 Mo. Through its 8 O, Pr2 shares a face with 1 Pr, an edge with 1 Mo, and corners with 1 Pr and 7 Mo. Through its 4 O, Mo1 shares corners with 3 Pr and 2 Mo (Mo–O–Mo 139 to 143°). Through their 4 O, Mo2 and Mo3 each share corners with 5 Pr. Through its 6 O, Mo4 shares edges with 1 Pr and 1 Mo, and corners with 2 Pr and 2 Mo (Mo–O–Mo 139 to 143°).", "The MoO₃ in the mixture lies 28 meV per atom below a measured form, which is in space group Pnma (COD 9014987).", "The relaxed crystal is itself among the listed phases, one from the Materials Project, and the Materials Project or the COD lists a sample in its space group.", "No moments survive from a start with parallel spins.", "The band gap is indirect, from the zone-boundary point k = (0, 0, 0.5) to the zone-boundary point k = (0.5, 0.5, 0.5). The least direct gap lies at a point near k = (0.53, 0.15, 0.42). Here k is in the reciprocal axes of the conventional cell."]}, "run_times": {"relaxation_and_ground_state": ["The learned potential PET-OMat, first guess at the structure, which DFT may not use (42 atoms): 13 s on 4 vCPUs (Intel Xeon).", "Our DFT code, r²SCAN single point, 2 runs (42 atoms): 18 s (18 k-points, spin-polarised) and 19 s (60 k-points) on 16 vCPUs (AMD EPYC).", "Our DFT code, r²SCAN relaxation (42 atoms, 18 k-points, 12 steps): 1.8 min on 4 vCPUs (Intel Xeon 6975P-C).", "Our DFT code, r²SCAN single point with band energies (42 atoms, 18 k-points, bands at 95 k-points): 37 s on 16 vCPUs (Intel Xeon 6975P-C).", "Our DFT code, r²SCAN single point with band energies, 2 runs (42 atoms, 18 k-points): 42 s (bands at 30 k-points) and 1.8 min (bands at 53 k-points) on 4 vCPUs.", "Together these used 38 vCPU-minutes."]}}